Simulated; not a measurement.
{"formula": "Na2BaMg(PO4)2", "space_group": "P-3", "property": "electric field gradients and quadrupole couplings", "method": {"name": "r²SCAN", "program": "dft", "known_error": "In our tests on 74 crystals, 83 quadrupole couplings of various elements lay typically 10% from the measured ones, and within 25% four times in five, though small ones can be far off."}, "notes": ["The gradients are for atoms at rest. Vzz is the tensor's principal value of largest size. A coupling is the size of eQVzz/h, for the isotope's tabulated quadrupole moment Q (Stone, IAEA, INDC(NDS)-0833, 2021). A site's number counts its element's sites in the structure's order.", "The remaining notes are on the crystal's structure and ground state.", "The gap in r²SCAN is typically 20 to 30% too narrow, by our tests."], "values": {"sites": {"Na": {"Vzz_1e21_V_per_m2": 0.57, "asymmetry": 0.0, "Vzz_axis": "along c (towards a neighbouring O)", "isotope": "23Na", "quadrupole_coupling_size_MHz": 1.43, "highest_NQR_line_MHz": 0.714}, "Ba": {"Vzz_1e21_V_per_m2": -10.3, "asymmetry": 0.0, "isotope": "137Ba", "quadrupole_coupling_size_MHz": 58.7, "highest_NQR_line_MHz": 29.3}, "Mg": {"Vzz_1e21_V_per_m2": 0.072, "asymmetry": 0.0, "isotope": "25Mg", "quadrupole_coupling_size_MHz": 0.346, "highest_NQR_line_MHz": 0.104}, "P": {"Vzz_1e21_V_per_m2": -1.82, "asymmetry": 0.0}, "O1": {"Vzz_1e21_V_per_m2": 8.22, "asymmetry": 0.0, "isotope": "17O", "quadrupole_coupling_size_MHz": 5.09, "highest_NQR_line_MHz": 1.53}, "O2": {"Vzz_1e21_V_per_m2": 8.59, "asymmetry": 0.01, "isotope": "17O", "quadrupole_coupling_size_MHz": 5.32, "highest_NQR_line_MHz": 1.6}}}, "structure": {"cell": {"a": 5.299, "c": 6.966}, "sites": [["Na", "2d", "1/3", "2/3", 0.3203], ["Ba", "1a", 0, 0, 0], ["Mg", "1b", 0, 0, 0.5], ["P", "2d", "1/3", "2/3", 0.7563], ["O", "2d", "1/3", "2/3", 0.9754], ["O", "6g", 0.1282, 0.3565, 0.678]], "relaxed_in": "r²SCAN", "starting_structure": "a measured one from the Crystallography Open Database"}, "ground_state": {"method": "r²SCAN", "program": "dft", "energy_above_hull_meV_per_atom": 0, "magnetic_order": "none"}, "run_times": {"this_property": ["r²SCAN single point with electric field gradients (14 atoms, 294 k-points): 11 s on 4 vCPUs (AMD EPYC)."]}}